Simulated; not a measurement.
{"material": "amorphous Al₀.₆Nd₀.₄O₁.₅ on Si", "family": "amorphous insulators on silicon, germanium and other cubic channels", "design": {"channel": "Si", "host": "Al", "guest": "Nd", "share": 0.4, "nitrogen": 0}, "what": "band alignment of amorphous Al₀.₆Nd₀.₄O₁.₅ and Si(001), as the mean of 10 stacks", "method": "A stack is periodic, with two abrupt interfaces on Si(001), and has no native oxide, interlayer, hydrogen or fixed charge. The insulator has just enough extra anions to take the electrons of the faces' cut bonds. The insulator was melted and quenched between the faces by the learned potential PET-MAD, with every mass set to 25 u, under restraints that keep the channel whole, its back bonds free of anions, the anions apart and the film unpolarised. Then r²SCAN relaxed it for up to about eight steps at one k-point, with the channel's inner planes held, and lined up the two sides by the potentials at their atoms. The insulator's edges are medians over 6 cells of the glass alone, which PET-MAD quenched and r²SCAN relaxed. They are from PBE0 with 1/ε∞ of exact exchange, in one snapshot of PET-MAD's zero-point and 300 K vibrations. The channel's edges are HSE06's at r²SCAN's lattice, with the valence edge raised as spin–orbit coupling raises r²SCAN's. The code is our DFT code, but for the channel's lattice and spin–orbit shift and the glass's ε∞, which are VASP's. The optical permittivity is from r²SCAN in VASP.", "check_against_measurements": {"summary": "This method failed its check, against internal photoemission from one group on 12 channels and photoemission from seven groups on silicon. Between channels, a change in the insulator's conduction edge over the channel's valence edge was 0.68 eV off (root mean square), where 0.5 was allowed and predicting no change gives 0.70. A change of insulator was 0.69 eV off for electrons, against 0.64, and 0.87 for holes, against 0.92. Without silica, both were about twice as far off as predicting no change. Against internal photoemission, the conduction edges of insulators other than silica lay 0.5 eV too low on silicon, on average, and 0.5 eV too high on germanium. Barriers for holes were 0.7 eV too high on average, and Al₂O₃'s and HfO₂'s on silicon 0.9 to 2.3 eV too high. Nine of the alloy channels weren't compared, SiGe among them. The channel's gap, which the barrier for electrons subtracts, is unchecked, as are the density, the permittivity and the bonds.", "properties": {}}, "known_limit": "Where our DFT code holds a lanthanide's 4f shell in the core, it uses pslibrary's PAW files with an added f projector. That projector was set by agreement with VASP, so a repeat in VASP isn't wholly independent.", "caveats": ["The potential feels no long-range field, and it sets where the ions near the interface end up, and so the interface's dipole. Melting eight pairs again in r²SCAN moved their mean barriers by up to 0.7 eV, and the standard errors leave that out.", "A stack has a gap if r²SCAN gives it over 0.3 eV at its one k-point. The others are averaged in, and the mean is unsound if they are the majority.", "The learned potential treated Nd as La. DFT has Nd with its 4f shell in the core, so the edges leave out any 4f levels.", "By our own rule, a cell is partly crystallised if its cations' strongest Bragg peak is over half a perfect crystal's. Glassy ones have 0.15 to 0.4 of it, and some lie between.", "The hybrid's gaps of these glasses can miss those of real films by about 2 eV either way. Silica's is 9.9 eV against a measured 8.9 (Afanas'ev and Stesmans, 2000)."], "why_null": "On silicon, melts by this potential put the conduction edges of Al₂O₃, AlN and ZrO₂ 0.9 to 1.7 eV below those from internal photoemission, so such melts' barriers are left null where the cations are mostly Al or mostly Zr.", "against_photoemission": "This very pair wasn't compared. In the check's Al₂O₃ on Si, the insulator's conduction edge over the channel's valence edge is 1.37 eV below the median of 4 series of measurements (whose values span 0.6 eV), and the barrier for holes is 1.87 eV above the median of 6 series of measurements (whose values span 1.0 eV). This design may miss by another amount.", "percent_of_stacks_with_a_gap": 100.0, "channel_gap_ev": 1.117, "values": {"electron_barrier_ev": null, "hole_barrier_ev": null, "insulator_gap_ev": 6.348, "density_g_cm3": 4.71, "optical_permittivity": 3.25}, "standard_errors_of_sampling": {"electron_barrier_ev": null, "hole_barrier_ev": null, "insulator_gap_ev": 0.079, "density_g_cm3": 0.059, "optical_permittivity": 0.034}, "standard_deviation_between_stacks_ev": 0.343, "with_the_glass_edges_from": {"r2scan": {"electron_barrier_ev": null, "hole_barrier_ev": null}, "hse06": {"electron_barrier_ev": null, "hole_barrier_ev": null}, "dielectric_dependent_pbe0_at_rest": {"electron_barrier_ev": null, "hole_barrier_ev": null}}, "partly_crystallised_but_counted_with_the_rest": {"stacks": "0 of 10", "cells_of_the_glass": "0 of 6"}, "definitions": "The barrier for holes is the channel's valence edge less the insulator's, and that for electrons is the insulator's conduction edge less the channel's. By our own rule, the glass's valence edge passes over one filled level for every 20 anions, which in oxides usually puts it 0.2 to 0.7 eV under the highest, and with nitrogen can put it further. Its conduction edge passes over up to as many empty levels that are spread over fewer than ten atoms.", "run_times": ["r²SCAN and HSE06 on the channel's crystal in our DFT code (8 atoms): 26 s on 16 vCPUs (Intel Xeon).", "melt, quench and vibrations of the glass with PET-MAD, 6 runs (110 atoms): 1,708 to 1,842 s each on 4 vCPUs (Intel Xeon).", "r²SCAN relaxation of the glass in our DFT code, 6 runs (110 atoms): 166 to 825 s each on 16 vCPUs (AMD EPYC, Intel Xeon).", "levels of the glass in our DFT code, once with HSE06 and twice with dielectric-dependent PBE0, 6 runs (110 atoms): 182 to 276 s each on 16 vCPUs (AMD EPYC).", "melt and quench of the insulator on the channel with PET-MAD, 10 runs (224 atoms): 837 to 1,751 s each on 16 vCPUs (AMD EPYC).", "r²SCAN relaxation of the stack in our DFT code, 10 runs (224 atoms): 132 to 279 s each on 16 vCPUs (AMD EPYC, Intel Xeon)."]}